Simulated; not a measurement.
{"formula": "C2H8Cl3CuN", "space_group": "P-1", "property": "effective masses", "method": {"name": "r²SCAN+rVV10 without spin–orbit coupling or phonons, as the bare bands' conductivity masses, averaged over each edge's carriers at 300 K", "program": "The DFT code and BoltzTraP2 26.3.1"}, "notes": ["A carrier's mass is the harmonic mean over directions.", "The distance to the next band is the least at one k-point, among the states within 0.1 eV of the edge.", "A density-of-states mass is that of one band with both spins which would hold as many carriers.", "The moments are held in their order, which a real crystal may have lost at 300 K. Another order, even of nearly the same energy, can halve or double a heavy mass.", "Values are capped at 50 mₑ. A heavier mass is only rough, and the interpolation's noise can make it far too light.", "Coordinates of k are in the reciprocal axes of the conventional cell.", "The remaining notes are on the crystal's structure and ground state.", "r²SCAN binds monovalent Cu in halides too weakly against divalent Cu and the metal, by 0.3 to 0.5 eV for each Cu atom in our tests against measurement. So it makes the real CuCl, CuBr and CuI unstable, and halides with less Cu too stable.", "Without a U, the gap in r²SCAN+rVV10 of a compound with moments on an open d shell can be several times too narrow.", "r²SCAN+rVV10 can choose the wrong magnetic order, or give one to a crystal that really has none."], "caution": "Some of these results are doubtful; see the notes after them.", "structure": {"cell": {"a": 8.259, "b": 9.473, "c": 10.366, "alpha": 74.65, "beta": 69.29, "gamma": 65.58}, "sites": [["N", "2i", 0.1244, 0.4925, 0.2339], ["N", "2i", 0.2028, 0.9712, 0.6734], ["H", "2i", 0.0109, 0.6669, 0.7142], ["H", "2i", 0.0174, 0.9157, 0.6177], ["H", "2i", 0.0156, 0.587, 0.207], ["H", "2i", 0.0525, 0.883, 0.3661], ["H", "2i", 0.0662, 0.0237, 0.2137], ["H", "2i", 0.1067, 0.4889, 0.338], ["H", "2i", 0.118, 0.3556, 0.1076], ["H", "2i", 0.1964, 0.0542, 0.7241], ["H", "2i", 0.226, 0.8006, 0.8489], ["H", "2i", 0.2362, 0.2479, 0.2385], ["H", "2i", 0.2786, 0.9899, 0.5717], ["H", "2i", 0.289, 0.6326, 0.1664], ["H", "2i", 0.3021, 0.7259, 0.6878], ["H", "2i", 0.3184, 0.5178, 0.0421], ["H", "2i", 0.4124, 0.4275, 0.1872], ["H", "2i", 0.44, 0.8059, 0.7252], ["Cu", "2i", 0.3525, 0.1437, 0.9137], ["Cu", "2i", 0.4198, 0.3462, 0.5716], ["C", "2i", 0.0113, -0.0033, 0.6781], ["C", "2i", 0.117, 0.3458, 0.2148], ["C", "2i", 0.2999, 0.8137, 0.7388], ["C", "2i", 0.2989, 0.5199, 0.1511], ["Cl", "2i", 0.0681, 0.1701, 0.9185], ["Cl", "2i", 0.197, 0.3064, 0.5243], ["Cl", "2i", 0.3018, 0.4021, 0.8271], ["Cl", "2i", 0.3094, 0.6073, 0.474], ["Cl", "2i", 0.4119, 0.8817, 0.0067], ["Cl", "2i", 0.4436, 0.9146, 0.3548]], "relaxed_in": "r²SCAN+rVV10", "starting_structure": "a calculated one from the Materials Project"}, "values": {"electron_mass_mₑ": 7.6, "electron_masses_by_direction_mₑ": {"at 2° from a": 2.9, "at 8° from the normal to the ac plane": 21, "normal to the ab plane": "over 50"}, "electron_density_of_states_mass_mₑ": 7.2, "effective_density_of_conduction_states_at_300_K_per_cm3": 4.9e+20, "conduction_bottom_at": "zone-boundary point k = (0, 0.5, 0.5)", "distance_to_the_next_conduction_band_of_its_spin_eV": 0.01, "distance_to_the_conduction_bottom_of_the_other_spin_eV": 0.0, "hole_mass_mₑ": 18, "hole_masses_by_direction_mₑ": {"along a": 6.9, "at 2° from [01−1]": "over 50", "at 6° from [1−1−1]": "over 50"}, "hole_density_of_states_mass_mₑ": 7.1, "effective_density_of_valence_states_at_300_K_per_cm3": 4.7e+20, "valence_top_at": "zone-boundary point k = (0.5, 0.5, 0)", "distance_to_the_next_valence_band_of_its_spin_eV": 0.15, "distance_to_the_valence_top_of_the_other_spin_eV": 0.16}, "ground_state": {"method": "r²SCAN+rVV10", "program": "dft", "energy_above_hull_meV_per_atom": 60, "magnetic_order": "ferrimagnetic", "kind_of_order_is_decided_in_this_method": false}, "notes_on_the_results": {"notes": ["Electrons, whose edge lies at the zone-boundary point k = (0, 0.5, 0.5): 2.87 mₑ at 2° from a, 21.4 at 8° from the normal to the ac plane and 1300 normal to the ab plane, with a harmonic mean of 7.59. Their density-of-states mass, that of one band with both spins which would hold as many carriers as all their valleys do, is 7.24 mₑ. At the edge's own wavevector, the next band of its spin lies 0.05 eV higher. Among the states within 0.1 eV of the edge, that vertical distance falls to about 0.01 eV. The other spin's edge lies at about the same level.", "Holes, whose edge lies at the zone-boundary point k = (0.5, 0.5, 0): 6.89 mₑ along a, 57 at 2° from [01−1] and 1800 at 6° from [1−1−1], with a harmonic mean of 18.4. Their density-of-states mass, that of one band with both spins which would hold as many carriers as all their valleys do, is 7.08 mₑ. At the edge's own wavevector, the next band of its spin lies 0.18 eV lower. Among the states within 0.1 eV of the edge, that vertical distance falls to about 0.15 eV. The other spin's edge lies about 0.16 eV lower.", "The gap of these bands, 1.08 eV, is well under HSE06's, 2.78, but HSE06 can overstate the gaps of such compounds, so either may be the nearer.", "The remaining notes are on the crystal's structure and ground state.", "The magnetic order is undecided, since the lowest states are too close to rank with confidence.", "The gap depends on the order: in r²SCAN+rVV10 and on the same k-points, another state, with opposed spins and no net moment, has a gap that is 0.07 eV wider."], "on_the_method": {"known_error": "We have no test on magnets or on bands as narrow as its electrons' and holes', whose masses depend strongly on the functional, and whose real carriers often hop as small polarons."}}, "run_times": {"this_property": ["r²SCAN+rVV10 single point with band energies, 5 runs (60 atoms, 72 k-points, spin-polarised): from 1.9 min (bands at 1 k-point) to 7.9 min (bands at 320 k-points) on 16 vCPUs (AMD EPYC), summing to 26 min.", "BoltzTraP2, band interpolation and Boltzmann transport (60 atoms, 12 bands, 267 irreducible k-points): 4 s on 4 vCPUs (AMD EPYC).", "Together these used 6.8 vCPU-hours."]}}